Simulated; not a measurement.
{"material": "amorphous In₆₄Ga₂₃Hf₁₃ oxide", "nominal_atomic_percent": {"Ga": 8.97, "Hf": 5.07, "In": 24.95, "O": 61.01}, "how_its_cells_were_made": "The learned potential PET-MAD-S 1.6 cooled 6 melts of about 100 atoms (starting temperature 3300 to 3800 K) at 73 to 240 K/ps, with its pressure corrected to DFT's, to 45% of their starting temperature, and then to 300 K in a few ps. VASP, in r²SCAN+rVV10 without spin, then relaxed each glass's atoms and volume at 0 K. Springs kept the hot anions from pairing. So fast a quench leaves more disorder than a real glass has, and the composition may really crystallise or unmix.", "cell": "Number 1 of 6. One cell's values scatter about the glass's.", "atoms_in_the_cell": {"Ga": 9, "Hf": 5, "In": 25, "O": 61}, "structure": {"method": "A learned potential's quench, last relaxed in r²SCAN+rVV10 by our DFT code.", "cubic_cell_side_angstrom": 10.85, "positions_angstrom": {"Ga": [[9.99, 4.53, 0.2], [2.34, 1.33, 0.85], [7.62, 3.24, 10.16], [4.41, 1.57, 3.53], [6.76, 9.88, 3.59], [10.84, 6.7, 2.86], [1.41, 0.68, 8.64], [1.69, 3.94, 3.16], [4.83, 2.63, 0.37]], "Hf": [[7.81, 5.05, 7.39], [7.74, 7.29, 4.27], [4.42, 4.56, 5.64], [1.31, 8.86, 10.83], [9.06, 4.32, 3.82]], "In": [[4.15, 10.18, 9.75], [2.57, 7.67, 8.07], [7.12, 9.82, 10.34], [9.69, 2.33, 7.07], [5.85, 7.66, 7.31], [4.68, 2.13, 8.16], [10.74, 6.91, 6.16], [3.11, 7.25, 4.87], [9.51, 8.11, 8.86], [10.73, 1.51, 3.33], [1.95, 2.26, 5.94], [1.72, 4.61, 8.31], [7.92, 6.51, 1.12], [6.89, 2.31, 5.19], [9.54, 9.47, 1.73], [9.99, 1.03, 10.36], [9.85, 10.28, 5.65], [7.77, 1.45, 1.74], [5.14, 5.49, 9.95], [6.83, 10.62, 7.13], [1.67, 9.41, 3.17], [4.65, 8.09, 1.76], [2.31, 5.66, 0.45], [3.85, 10.43, 6.0], [5.46, 4.73, 2.46]], "O": [[4.29, 6.41, 6.45], [1.64, 6.15, 6.88], [7.24, 6.6, 6.03], [5.73, 3.39, 9.6], [3.57, 8.77, 3.45], [10.44, 0.68, 8.25], [8.36, 2.42, 3.52], [6.16, 3.98, 6.43], [3.45, 3.61, 7.24], [9.25, 2.87, 0.27], [2.16, 9.92, 9.27], [5.73, 0.29, 8.82], [1.17, 1.6, 10.25], [9.6, 6.19, 4.54], [7.36, 5.44, 3.17], [5.78, 6.38, 0.95], [0.49, 8.15, 1.73], [3.76, 1.54, 10.13], [8.68, 3.86, 5.78], [5.25, 3.2, 4.0], [5.37, 1.27, 6.36], [8.99, 7.65, 2.61], [4.33, 5.78, 3.89], [0.76, 4.73, 10.26], [7.57, 10.22, 1.94], [8.38, 8.14, 10.75], [6.52, 3.06, 1.16], [1.49, 2.36, 2.18], [2.76, 0.92, 7.4], [2.04, 10.39, 1.27], [7.56, 9.03, 8.32], [7.81, 0.95, 10.44], [10.34, 9.77, 10.52], [4.43, 8.34, 8.71], [9.43, 6.21, 7.74], [1.6, 5.58, 2.4], [4.03, 4.33, 0.82], [9.83, 0.75, 1.66], [3.02, 0.82, 4.51], [10.28, 8.78, 6.94], [1.03, 7.48, 4.3], [4.05, 1.62, 1.76], [2.69, 3.74, 4.68], [0.78, 7.57, 9.36], [0.07, 1.3, 5.46], [8.13, 9.28, 4.76], [2.6, 8.81, 6.25], [10.7, 10.18, 3.68], [0.69, 3.16, 7.37], [8.28, 0.91, 6.2], [6.2, 8.14, 3.23], [8.27, 5.11, 10.46], [5.31, 9.58, 0.48], [6.46, 6.04, 8.53], [8.29, 3.29, 8.39], [3.17, 5.75, 9.33], [5.62, 9.33, 5.99], [0.04, 3.6, 3.92], [6.05, 0.68, 3.78], [9.81, 5.28, 1.92], [2.94, 7.67, 0.57]]}}, "density": {"method": "The volume that VASP's r²SCAN+rVV10 gave after the learned potential's quench.", "known_error": "It was 4% from the measured density (root mean square) in 45 oxide glasses and dense films.", "g_per_cm3": 6.98}, "thermal_conductivity": {"method": "Calculated by the harmonic theory of Allen and Feldman, in r²SCAN+rVV10 without spin, by our plane-wave PAW DFT code. That relaxed the cell's atoms again at its volume, to 0.003 eV/Å, and found its force constants by perturbation theory, at 500 eV and Γ. They were interpolated to 4×4×4 wavevectors, with the long-ranged forces of the Born charges. A mode's diffusivity sums its couplings to the others by the heat flux, and we gave that sum's delta function a Gaussian's standard deviation of 1 meV, which is four spacings of the lower half of the modes. The modes have Bose–Einstein statistics, and the structure is frozen at every temperature. Anharmonicity, the long free paths of sound waves, any electrons' heat and a film's interfaces are left out.", "known_error": "It usually reads low, and it failed its check on films. For about 55 bulk oxide glasses at room temperature, it gave a median 0.8 of the measured value, and 0.65 to 1.1 for eight in ten. About a quarter of those were measured as diffusivities, which we multiplied by our own heat capacities. For 19 oxide and nitride films the median was 0.8 too, but that range was 0.5 to 1.6, and it predicted the changes between one laboratory's films no better than assuming none. In–Zn and In–Ga–Zn oxides read 0.45 to 0.75, and no oxide of Hf or Zr could be checked. Other temperatures are nearly unchecked, and the cold values can be much lower still, as Si₃N₄'s was at 100 K.", "at_300_k_w_per_m_k": 0.798, "along_x_y_and_z_at_300_k_w_per_m_k": [0.794, 0.813, 0.788], "by_temperature_w_per_m_k": {"100 K": 0.43, "150 K": 0.575, "200 K": 0.678, "250 K": 0.749, "300 K": 0.798, "400 K": 0.858, "500 K": 0.891, "600 K": 0.91}}, "dielectric_response": {"method": "Perturbation theory in r²SCAN+rVV10 by our DFT code, on a shifted 2×2×2 mesh, with the ions' part from the harmonic modes at Γ. One soft mode can dominate that part in a cell.", "known_error": "These weren't themselves checked against measurements. In 356 oxide cells both constants were a median 2% above those of a method in VASP, whose static constant erred by about 25% against measured oxides. That one was 1.6 to 1.8 times too high for five of nine films with much La or Zr, and only 0.4 to 0.6 of the four highest measured constants, those of Nb₂O₅, SrTa₂O₆, LaLuO₃ and a bismuth borate.", "electronic_dielectric_constant": 4.26, "static_dielectric_constant": 16.3, "mean_born_charges_e": {"Ga": 3.03, "Hf": 4.98, "In": 3.29, "O": -2.2}}, "notes_on_the_results": {"remarks": ["1 of the 6 melts showed Bragg peaks at first, and ended amorphous only when cooled again, faster."]}, "run_times": ["r²SCAN+rVV10 relaxation, perturbation theory with a field and Allen–Feldman sums in our DFT code (100 atoms): 677 s on 16 vCPUs (AMD EPYC)."]}